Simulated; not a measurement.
{"formula": "NaCaHCl2", "space_group": "P4/nmm", "property": "orbital make-up of the electronic states", "method": {"name": "r²SCAN, with Löwdin's projections of the states", "program": "our DFT code", "known_error": "In our tests on 61 crystals, our DFT code and VASP agreed within 0.05 eV on a centre and 1 point on a share nine times in ten, but another choice of orbitals often changes a share by 10 to 60% of itself, and typically moves a centre by 0.1 eV, or by 0.3 for an early metal's d and 0.7 for a metal's p."}, "notes": ["Our DFT code projects the states on free atoms' orbitals, made orthogonal by Löwdin's method, and our own script averages over energy, so counts and shares are approximate.", "A shell's centre is the mean energy of the middle 80% of its filled states, over all its element's atoms, and its marks are the means around their 10% and 90% points. Its count includes its share of the bonds, so a formally empty shell has one too.", "Energies are from the valence-band top, and states are counted down to −12 eV, or −17 for Cl 3p. A shell may have gaps between its marks, so its centre is a mean and needn't be a level. Weight in a distant band can pull a mark far out, and the centre too.", "The shares of the highest filled and the lowest empty state are means over any states that are degenerate with them. Those within 0.3 eV can differ, since a flatter band nearby can outweigh that state.", "The rest of the states lies in shells that aren't named, such as most elements' outer s, or in no orbital, as between the atoms. Most metals' empty p shells aren't projected on, so their neighbours' counts and shares take in part of that weight.", "The empty d shell of Ca is projected on for the shares, and not for the counts.", "The d shell of Ca is wide enough to take in part of the neighbours' states, so its weight in the filled states can be too high.", "The remaining notes are on the crystal's structure and ground state.", "The gap in r²SCAN is typically 20 to 30% too narrow, by our tests."], "structure": {"origin_choice": 2, "cell": {"a": 3.835, "c": 12.981}, "sites": [["Na", "2c", 0.25, 0.25, 0.398], ["Ca", "2c", 0.25, 0.25, 0.8989], ["H", "2a", 0.75, 0.25, 0], ["Cl", "2c", 0.25, 0.25, 0.1832], ["Cl", "2c", 0.25, 0.25, 0.6145]], "relaxed_in": "r²SCAN", "starting_structure": "a calculated one from the Alexandria database"}, "values": {"filled_shells": {"H 1s": {"electrons_per_atom": 1.7, "centre_eV": -0.91, "lower_mark_eV": -3.2, "upper_mark_eV": -0.2}, "Cl 3p": {"electrons_per_atom": 5.8, "centre_eV": -1.91, "lower_mark_eV": -3.1, "upper_mark_eV": -0.8}}, "shares_within_0.3_eV_of_the_valence_band_top_percent": {"H 1s": 58, "Ca 3d": 33, "Cl 3p": 8, "the rest": 1}, "shares_within_0.3_eV_of_the_conduction_band_bottom_percent": {"Ca 3d": 93, "Cl 3p": 1, "the rest": 6}, "shares_of_the_highest_filled_state_percent": {"H 1s": 59, "Ca 3d": 41}, "shares_of_the_lowest_empty_state_percent": {"Ca 3d": 94, "the rest": 6}}, "ground_state": {"method": "r²SCAN", "program": "our DFT code", "energy_above_hull_meV_per_atom": 20, "magnetic_order": "none"}, "run_times": {"this_property": ["Our DFT code, r²SCAN single point with density of states, 2 runs (10 atoms, 147 k-points, 1,125-point k-mesh for the density of states): 5 to 8 s each on 16 vCPUs.", "Of these, the runs added for the analysis of the shells (methods run: r²SCAN) used 80 vCPU-seconds.", "Of these, the runs added for the analysis of the band edges (methods run: r²SCAN) used 2.1 vCPU-minutes.", "A calculation may also rest on runs that weren't added for it."]}}